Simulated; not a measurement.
{"formula": "ErMnSn2", "space_group": "Pbam", "property": "electric field gradients and quadrupole couplings", "method": {"name": "r²SCAN", "program": "our DFT code", "known_error": "In our tests on 74 crystals, none a known magnet or with a U, 83 quadrupole couplings lay typically 10% from the measured ones, but small ones can be far off, and in four salts with nearly degenerate d orbitals Fe's Mössbauer splittings were mostly 1.6 to 3 times too large."}, "notes": ["The gradients are for atoms at rest. Vzz is the tensor's principal value of largest size. A coupling is the size of eQVzz/h, for the isotope's tabulated quadrupole moment Q (Stone, IAEA, INDC(NDS)-0833, 2021). A site's number counts its element's sites in the structure's order.", "Spin–orbit coupling is left out, which can move the gradients at and beside Sn. In our tests it moved some heavy elements' by next to nothing, and Bi's in Bi₂Se₃ by over half.", "The gradients are those of the magnetic state, whose order, uneven filling of the orbitals or slight distortion can give a site a gradient or an asymmetry that the structure's symmetry forbids. Where it makes a site's atoms differ, the largest is given. An NQR line leaves out the hyperfine field of that order, which would split it.", "In our tests on five metals of lanthanides with 4f in the core, each relaxed in both codes, our DFT code's and VASP's gradients at atoms other than the lanthanide and Pt differed by up to a quarter, and small ones and their asymmetries by more.", "Any hyperfine field from the 4f moments of Er is left out.", "The remaining notes are on the crystal's structure and ground state.", "Er is calculated as trivalent, with its 4f electrons held in the core, so their moment and levels are left out. Its PAW file is pslibrary's, regenerated with an added f projector that was set by agreement with VASP.", "The ground state's values with spin–orbit coupling are our DFT code's without it, plus the changes that VASP finds in r²SCAN, since our DFT code can't add it with our PAW files that hold 4f electrons in the core.", "r²SCAN can give a metal moments that are too large, or that the real one lacks, and can choose the wrong order."], "caution": "Some of these results are doubtful; see the notes after them.", "structure": {"cell": {"a": 10.526, "b": 11.593, "c": 8.887}, "sites": [["Er", "4g", 0.1645, 0.1799, 0], ["Er", "8i", 0.1699, 0.4522, 0.2466], ["Mn", "4e", 0, 0, 0.2432], ["Mn", "8i", 0.0844, 0.7541, 0.2477], ["Sn", "4g", 0.0406, 0.6192, 0], ["Sn", "4g", 0.1325, 0.9, 0], ["Sn", "4h", 0.0352, 0.6213, 0.5], ["Sn", "4h", 0.1245, 0.905, 0.5], ["Sn", "8i", 0.1688, 0.1805, 0.3387]], "relaxed_in": "r²SCAN", "starting_structure": "a calculated one from the Materials Project"}, "values": {"sites": {"Er1": {"Vzz_1e21_V_per_m2": null}, "Er2": {"Vzz_1e21_V_per_m2": null}, "Mn1": {"Vzz_1e21_V_per_m2": -1.3, "asymmetry": 0.28, "Vzz_axis": "at 70° to its shortest bond (to Sn)", "isotope": "55Mn", "quadrupole_coupling_size_MHz": 10.4, "highest_NQR_line_MHz": 3.06}, "Mn2": {"Vzz_1e21_V_per_m2": -0.43, "asymmetry": 0.52, "Vzz_axis": "at 81° to its shortest bond (to Sn)", "isotope": "55Mn", "quadrupole_coupling_size_MHz": 3.41, "highest_NQR_line_MHz": 0.977}, "Sn1": {"Vzz_1e21_V_per_m2": 17.9, "asymmetry": 0.01}, "Sn2": {"Vzz_1e21_V_per_m2": 5.87, "asymmetry": 0.61}, "Sn3": {"Vzz_1e21_V_per_m2": -18.5, "asymmetry": 0.38}, "Sn4": {"Vzz_1e21_V_per_m2": -14.8, "asymmetry": 0.91}, "Sn5": {"Vzz_1e21_V_per_m2": 3.69, "asymmetry": 0.44}}}, "ground_state": {"method": "r²SCAN", "program": "our DFT code", "energy_above_hull_meV_per_atom": 0, "magnetic_order_without_4f_moments": "ferromagnetic", "kind_of_order_is_decided_in_this_method": false}, "notes_on_the_results": {"notes": ["In 10²¹ V/m², Vzz comes out as −3.04 (asymmetry 0.19) at Er1 and +2.84 (asymmetry 0.46) at Er2. That isn't given as a value, since the 4f electrons are frozen as a round shell, which leaves out their own gradient.", "By Löwdin's projections, Mn1's d orbitals hold 5.58 electrons, and dxy + dx²−y² − (dxz + dyz)/2 − dz² is −0.06, with z along the axis of Vzz; Mn2's d orbitals hold 5.57 electrons, and dxy + dx²−y² − (dxz + dyz)/2 − dz² is −0.02, with z along the axis of Vzz. These counts move charge from anions to cations, so they compare only between sites with like neighbours, and to about 0.03 electron. A positive imbalance makes Vzz more positive, but uneven p orbitals, which aren't counted, often outweigh it.", "At Sn1, Sn2, Sn3, Sn4 and Sn5, a coarser mesh of k-points may change the gradient by up to a quarter, or by 0.04 × 10²¹ V/m² where it is small.", "Where the asymmetry is near 1, Vzz's sign and axis say little.", "The remaining notes are on the crystal's structure and ground state.", "The magnetic order is undecided, since the lowest states are too close to rank with confidence."]}, "run_times": {"this_property": ["Our DFT code, r²SCAN single point with electric field gradients, 2 runs (48 atoms, spin-polarised): 6.0 min (54 k-points) and 15 min (120 k-points) on 16 vCPUs (Intel Xeon).", "Our DFT code, r²SCAN single point (48 atoms, 128 k-points, spin-polarised): 21 min on 16 vCPUs (Intel Xeon).", "Together these used 11 vCPU-hours."]}}